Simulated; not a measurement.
{"formula": "Ni3PdSe8", "space_group": "C2/m", "property": "electric field gradients and quadrupole couplings", "method": {"name": "r²SCAN+rVV10", "program": "our DFT code", "known_error": "In our tests on 74 crystals, 83 quadrupole couplings of various elements lay typically 10% from the measured ones, and within 25% four times in five, though small ones can be far off."}, "notes": ["The gradients are for atoms at rest. Vzz is the tensor's principal value of largest size. A coupling is the size of eQVzz/h, for the isotope's tabulated quadrupole moment Q (Stone, IAEA, INDC(NDS)-0833, 2021). A site's number counts its element's sites in the structure's order."], "caution": "Some of these results are doubtful; see the notes after them.", "structure": {"cell": {"a": 12.271, "b": 7.11, "c": 6.733, "beta": 125.56}, "sites": [["Ni", "2a", 0, 0, 0], ["Ni", "4e", 0.25, 0.25, 0], ["Pd", "2b", 0, 0.5, 0], ["Se", "4i", 0.2384, 0, 0.2251], ["Se", "4i", 0.2523, 0, 0.7667], ["Se", "8j", 0.0125, 0.2401, 0.7673]], "relaxed_in": "r²SCAN+rVV10", "starting_structure": "a calculated one from the Alexandria database"}, "values": {"sites": {"Ni1": {"Vzz_1e21_V_per_m2": 0.99, "asymmetry": 0.62, "Vzz_axis": "at 52° to its shortest bond (to Se)", "isotope": "61Ni", "quadrupole_coupling_size_MHz": 3.89, "highest_NQR_line_MHz": 2.06}, "Ni2": {"Vzz_1e21_V_per_m2": 1.07, "asymmetry": 0.65, "Vzz_axis": "at 50° to its shortest bond (to Se)", "isotope": "61Ni", "quadrupole_coupling_size_MHz": 4.19, "highest_NQR_line_MHz": 2.24}, "Pd": {"Vzz_1e21_V_per_m2": null}, "Se1": {"Vzz_1e21_V_per_m2": 2.59, "asymmetry": 0.06}, "Se2": {"Vzz_1e21_V_per_m2": 2.3, "asymmetry": 0.32}, "Se3": {"Vzz_1e21_V_per_m2": 2.87, "asymmetry": 0.14}}}, "ground_state": {"method": "r²SCAN+rVV10", "program": "our DFT code", "energy_above_hull_meV_per_atom": 38, "magnetic_order": "none"}, "notes_on_the_results": {"notes": ["In 10²¹ V/m², Vzz comes out as +2.91 (asymmetry 0.07) at Pd. That isn't given as a value, since it's what is left of large parts that cancel, on which our codes have disagreed.", "At Ni1, a coarser mesh of k-points changes the gradient by 9%.", "At Ni2, a coarser mesh of k-points changes the gradient by 16%.", "By Löwdin's projections, Ni1's d orbitals hold 8.65 electrons, and dxy + dx²−y² − (dxz + dyz)/2 − dz² is −0.01, with z along the axis of Vzz; Ni2's d orbitals hold 8.65 electrons, and dxy + dx²−y² − (dxz + dyz)/2 − dz² is 0.00, with z along the axis of Vzz. These counts move charge from anions to cations, so they compare only between sites with like neighbours, and to about 0.03 electron. A positive imbalance makes Vzz more positive, but uneven p orbitals, which aren't counted, often outweigh it.", "The gradient at Ni1 and Ni2 is less sure than the known error says. In our repeats of gradients over 0.3 × 10²¹ V/m² that passed our other checks, our DFT code's and VASP's sizes differed by over a quarter at 17 of 48 sites of Ni and 12 of 44 of Ir, against 4% of all others.", "At Se1, Se2 and Se3, a coarser mesh of k-points may change the gradient by up to a quarter, or by 0.04 × 10²¹ V/m² where it is small."]}, "run_times": {"this_property": ["Our DFT code, r²SCAN+rVV10 single point with electric field gradients, 2 runs (12 atoms): 18 s (392 k-points) and 27 s (810 k-points) on 16 vCPUs (AMD EPYC).", "Our DFT code, r²SCAN+rVV10 single point (12 atoms, 392 k-points): 28 s on 16 vCPUs (AMD EPYC).", "Together these used 19 vCPU-minutes."]}}